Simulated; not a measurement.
{"formula": "ErPdSb", "space_group": "F-43m", "property": "orbital make-up of the electronic states", "method": {"name": "r²SCAN, with Löwdin's projections of the states", "program": "our DFT code", "known_error": "In our tests on 61 crystals, our DFT code and VASP agreed within 0.05 eV on a centre and 1 point on a share nine times in ten, but another choice of orbitals often changes a share by 10 to 60% of itself, and typically moves a centre by 0.1 eV, or by 0.3 for an early metal's d and 0.7 for a metal's p."}, "notes": ["Our DFT code projects the states on free atoms' orbitals, made orthogonal by Löwdin's method, and our own script averages over energy, so counts and shares are approximate.", "A shell's centre is the mean energy of the middle 80% of its filled states, over all its element's atoms, and its marks are the means around their 10% and 90% points. Its count includes its share of the bonds, so a formally empty shell has one too.", "Energies are from the valence-band top, and states are counted down to −12 eV, or −17 for Er 5d, Sb 5s and Sb 5p. A shell may have gaps between its marks, so its centre is a mean and needn't be a level. Weight in a distant band can pull a mark far out, and the centre too.", "The shares of the highest filled and the lowest empty state are means over any states that are degenerate with them. Those within 0.3 eV can differ, since a flatter band nearby can outweigh that state.", "The rest of the states lies in shells that aren't named, such as most elements' outer s, or in no orbital, as between the atoms. Most metals' empty p shells aren't projected on, so their neighbours' counts and shares take in part of that weight.", "The d shell of Er is wide enough to take in part of the neighbours' states, so its weight in the filled states can be too high.", "These states are calculated without spin–orbit coupling, which would split Sb 5p.", "The remaining notes are on the crystal's structure and ground state.", "Er is calculated as trivalent, with its 4f electrons held in the core, so their moment and levels are left out. Its PAW file is pslibrary's, regenerated with an added f projector that was set by agreement with VASP.", "The ground state's values with spin–orbit coupling are our DFT code's without it, plus the changes that VASP finds in r²SCAN, since our DFT code can't add it with our PAW files that hold 4f electrons in the core."], "caution": "The crystal's structure or ground state is in some doubt; see the notes after the results.", "values": {"filled_shells": {"Er 5d": {"electrons_per_atom": 2.1, "centre_eV": -3.08, "lower_mark_eV": null, "upper_mark_eV": -1.1}, "Pd 4d": {"electrons_per_atom": 9.3, "centre_eV": -4.0, "lower_mark_eV": -5.0, "upper_mark_eV": -2.5}, "Sb 5s": {"electrons_per_atom": 1.5, "centre_eV": -10.21, "lower_mark_eV": -10.7, "upper_mark_eV": -6.5}, "Sb 5p": {"electrons_per_atom": 3.7, "centre_eV": -3.36, "lower_mark_eV": -5.4, "upper_mark_eV": -1.4}}, "shares_within_0.3_eV_of_the_valence_band_top_percent": {"Er 5d": 59, "Sb 5p": 29, "Pd 4d": 6, "the rest": 6}, "shares_within_0.3_eV_of_the_conduction_band_bottom_percent": {"Er 5d": 59, "Pd 4d": 18, "Sb 5p": 15, "Sb 5s": 1, "the rest": 7}, "shares_of_the_highest_filled_state_percent": {"Er 5d": 69, "Sb 5p": 23, "Pd 4d": 2, "the rest": 6}, "shares_of_the_lowest_empty_state_percent": {"Er 5d": 60, "Pd 4d": 20, "Sb 5p": 15, "the rest": 4}}, "structure": {"cell": {"a": 6.518}, "sites": [["Er", "4a", 0, 0, 0], ["Pd", "4c", 0.25, 0.25, 0.25], ["Sb", "4b", 0.5, 0.5, 0.5]], "relaxed_in": "r²SCAN", "starting_structure": "a calculated one from the Materials Project"}, "ground_state": {"method": "r²SCAN", "program": "our DFT code", "energy_above_hull_meV_per_atom": 0, "magnetic_order_without_4f_moments": "none"}, "notes_on_the_results": {"notes": ["Part of Er 5d lies far down, among the s bands, which pull its lower mark down to −7.6 eV, so that isn't given as a value.", "The remaining notes are on the crystal's structure and ground state.", "Without spin–orbit coupling, a narrow gap in r²SCAN of a compound of Sb, Te, Hg or Tl can be too wide as well as too narrow."]}, "run_times": {"this_property": ["Our DFT code, r²SCAN single point with density of states (3 atoms, 8×8×8 k-mesh, 15×15×15 k-mesh for the density of states): 11 s on 4 vCPUs (AMD EPYC)."]}}